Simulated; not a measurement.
{"formula": "AgPd(IO3)3", "space_group": "P-1", "property": "relaxed structure and ground state", "method": {"name": "vdW-DF3-opt2", "program": "VASP 6.6.1", "in_general": "The crystal is relaxed with density functional theory in VASP, a plane-wave PAW code, using vdW-DF3-opt2, a nonlocal van der Waals functional, with spin. DFT starts from a learned potential's guess (PET-MAD or PET-OMat) where that lies near the starting structure, and from the starting structure too where the guess goes far. A few collinear magnetic orders are tried wherever a moment survives, and the relaxation keeps the starting symmetry unless such an order lowers it. All this is at 0 K, for perfectly ordered crystals, without zero-point energy, spin–orbit coupling or a Hubbard U. VASP gives the energies, forces and stresses, and our own optimiser moves the atoms and the cell, with the stress corrected for the finite cutoff."}, "values": {"volume_Å3_per_atom": 15.17, "density_g_per_cm3": 5.78, "formation_energy_eV_per_atom": -0.398, "band_gap_eV": 1.53, "least_direct_gap_eV": 1.59, "magnetic_order": "none"}, "structure": {"cell": {"a": 7.205, "b": 7.986, "c": 8.49, "alpha": 63.46, "beta": 76.54, "gamma": 82.72}, "sites": [["Ag", "2i", 0.3065, 0.1623, 0.1639], ["Pd", "1a", 0, 0, 0], ["Pd", "1b", 0, 0, 0.5], ["I", "2i", 0.254, 0.64, 0.7671], ["I", "2i", 0.2824, 0.2096, 0.5992], ["I", "2i", 0.3045, 0.7057, 0.2158], ["O", "2i", 0.0799, 0.2312, 0.777], ["O", "2i", 0.1062, 0.8693, 0.7261], ["O", "2i", 0.1217, 0.2383, 0.4417], ["O", "2i", 0.2134, 0.5597, 0.0084], ["O", "2i", 0.2802, 0.9322, 0.0102], ["O", "2i", 0.3203, 0.4578, 0.5082], ["O", "2i", 0.3389, 0.8295, 0.3453], ["O", "2i", 0.4402, 0.3362, 0.8643], ["O", "2i", 0.4853, 0.7588, 0.6858]], "relaxed_in": "vdW-DF3-opt2", "starting_structure": "a measured one from the Crystallography Open Database", "before_relaxation": {"space_group": "P-1", "cell": {"a": 7.315, "b": 7.991, "c": 8.575, "alpha": 63.75, "beta": 76.59, "gamma": 82.27}, "sites": [["Ag", "2i", 0.3167, 0.1786, 0.1575], ["Pd", "1a", 0, 0, 0], ["Pd", "1b", 0, 0, 0.5], ["I", "2i", 0.2465, 0.644, 0.768], ["I", "2i", 0.2798, 0.2091, 0.603], ["I", "2i", 0.3058, 0.7156, 0.2144], ["O", "2i", 0.0791, 0.2238, 0.7721], ["O", "2i", 0.0894, 0.8586, 0.731], ["O", "2i", 0.1405, 0.2263, 0.4422], ["O", "2i", 0.2136, 0.5601, 0.0035], ["O", "2i", 0.2738, 0.9311, 0.0134], ["O", "2i", 0.3214, 0.4513, 0.5092], ["O", "2i", 0.325, 0.8335, 0.3455], ["O", "2i", 0.4461, 0.3266, 0.8576], ["O", "2i", 0.4625, 0.7641, 0.6871]]}}, "measured": ["Measured at 173 K: a = 7.315 Å, b = 7.991 Å, c = 8.575 Å, α = 63.75°, β = 76.59° and γ = 82.27° (Sun et al., Inorganic Chemistry, 2010; COD 4316839). The relaxed volume is 2.8% smaller. In the measured cell, the relaxed fractional coordinates put every atom within 0.17 Å of its measured place. One I atom's 3 nearest O in the measured crystal lie at a mean of 1.82 Å, and in the relaxed one the same atoms lie at a mean of 1.86 Å. Either the calculation or the measurement may be at fault, since published coordinates are often much less sure than the cell."], "notes_on_the_results": {"notes": ["Relaxed AgPd(IO₃)₃: space group P-1, 28 atoms in the primitive cell, 15.17 Å³ per atom, 5.78 g/cm³", "Neighbours: Ag has 7 O at 2.32 to 2.91 Å and 1 Pd at 3.03 Å [1 more O at 3.16 Å]. Pd1 has 6 O (2 at 1.99, 2 at 2.03 and 2 at 2.87 Å) [PdO₄ square]. Pd2 has 4 O (2 at 2.00 and 2 at 2.01 Å) and 2 Ag at 3.03 Å [PdO₄ square]. I1 and I2 have 3 O at 1.81 to 1.93 Å [IO₃ trigonal pyramid]. I3 has 4 O (2 at 1.85, 1 at 1.89 and 1 at 2.40 Å) [IO₃ trigonal pyramid]. O1 has 1 I at 1.89 Å and 1 Pd at 1.99 Å (I–O–Pd 118°). O2 has 1 I at 1.93 Å, 2 Pd at 2.01 and 2.87 Å and 1 Ag at 2.91 Å. O3 and O5 have 1 I at 1.89 Å, 1 Pd at 2.00 to 2.03 Å (I–O–Pd 110 to 113°) and 1 Ag at 2.71 to 2.73 Å. O4 has 1 I at 1.81 Å and 1 Ag at 2.90 Å (I–O–Ag 107°). O6 has 2 I at 1.81 and 2.40 Å (131° apart). O7, O8 and O9 have 1 I at 1.85 Å and 1 Ag at 2.32 to 2.48 Å (I–O–Ag 108 to 133°).", "The strongest bonds, judged by their lengths, form a three-dimensional network, which would be layers without the I–O bonds of 2.40 Å or more.", "Formation energy: −0.398 eV per atom, from fcc Ag (space group Fm-3m), fcc Pd (space group Fm-3m, ferromagnetic in vdW-DF3-opt2, unlike the real metal), solid I₂ (space group Cmce) and O₂ molecules.", "Magnetism: no moments survive from a start with parallel spins.", "Band gap (vdW-DF3-opt2): 1.53 eV, indirect, from the zone-boundary point k = (0, 0.5, 0) to the zone-boundary point k = (0.5, 0, 0). The least direct gap is 1.59 eV, at the zone-boundary point k = (0.5, 0, 0.5). Here k is in the reciprocal axes of the conventional cell."]}, "run_times": {"this_calculation": ["The learned potential PET-MAD, first guess at the structure, which DFT may not use (28 atoms): 18 s on 4 vCPUs (Intel Xeon).", "VASP, vdW-DF3-opt2 single point, 2 runs (28 atoms): 2.1 min (12 k-points, spin-polarised, light settings) and 6.5 min (60 k-points) on 32 vCPUs (AMD EPYC).", "The learned potential PET-OMat, finite-difference Hessian to precondition DFT's relaxation (28 atoms): 13 s on 4 vCPUs (Intel Xeon).", "VASP, vdW-DF3-opt2 relaxation (28 atoms, 12 k-points, 4 steps): 5.1 min on 32 vCPUs (AMD EPYC).", "VASP, vdW-DF3-opt2 single point with band energies (28 atoms, 36 k-points, bands at 183 k-points): 17 min on 32 vCPUs (AMD EPYC).", "Together these used 16 vCPU-hours."]}}